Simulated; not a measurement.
{"formula": "Ti3Se4", "space_group": "C2/m", "property": "magnetic ground state among collinear orders", "method": {"name": "r²SCAN", "program": "dft", "known_error": "On metals with no moment on V to Ni or in an f shell in our tests, it told rightly whether a magnet has a net moment or is an antiferromagnet in 4 of 7, gave moments to 7 of 18 that have no magnetic order, and made weak magnets' moments several times too large."}, "notes": ["The moments are spins alone, and a site's is that within a sphere whose radius is about 0.4 of its atom's shortest bond.", "A label such as Ti1 counts that element's sites, in the structure's order.", "A real form can lie above another if it is made at high pressure or temperature. DFT can also misrank two forms, as r²SCAN puts rutile above anatase, and hcp Co above bcc.", "Without a U, r²SCAN can turn an insulating sulfide or selenide with moments into a metal, as r²SCAN did GaV₄S₈ in our tests, though most such metals had no gap in HSE06 either.", "r²SCAN can give a metal moments that are too large, or that the real one lacks, and can choose the wrong order."], "caution": "Some of these results are doubtful; see the notes after them.", "structure": {"cell": {"a": 13.639, "b": 3.615, "c": 6.459, "beta": 117.57}, "sites": [["Ti", "2a", 0, 0, 0], ["Ti", "4i", 0.2523, 0, 0.2944], ["Se", "4i", 0.1133, 0, 0.4523], ["Se", "4i", 0.3656, 0, 0.0291]], "relaxed_in": "r²SCAN", "starting_structure": "a calculated one from the Materials Project"}, "values": {"magnetic_order": "antiferromagnetic", "kind_of_order_is_decided_in_this_method": false, "net_moment_μB_per_formula_unit": 0.0, "site_moments_μB": {"Ti1": [0.77, -0.77], "Ti2": [0.75, -0.75]}, "list_of_orders": [{"order": "the ground state's order (spins opposed in all of the Ti1–Ti2 pairs at 3.07 Å, none of the Ti2–Ti2 pairs at 3.22 Å, all at 4.21 Å, all at 5.99 Å and none at 6.03 Å)", "energy_meV_per_magnetic_atom": -1.0}, {"order": "spins opposed in all of the Ti1–Ti2 pairs at 3.07 Å, none of the Ti2–Ti2 pairs at 3.22 Å, none at 4.21 Å, none at 5.99 Å and none at 6.03 Å", "energy_meV_per_magnetic_atom": 0}, {"order": "spins opposed in all of the Ti1–Ti2 pairs at 3.07 Å, half of the Ti2–Ti2 pairs at 3.22 Å, half at 4.21 Å, none at 5.99 Å and half at 6.03 Å (0.5 to 0.8 μB on Ti)", "energy_meV_per_magnetic_atom": 20}]}, "ground_state": {"method": "r²SCAN", "program": "dft", "energy_above_hull_meV_per_atom": 10}, "notes_on_the_results": {"notes": ["By their coarse meshes of k-points, the list's energies can be several meV off.", "The crystal lies 10 meV per atom above another structure of this formula, one from the Materials Project in space group P6_3/m.", "The magnetic order is undecided, since the lowest states are too close to rank with confidence. One of them has a net moment of 0.9 μB per formula unit, and the values are for another. Spins are opposed in all of the Ti1–Ti2 pairs at 3.07 Å and in none of the Ti2–Ti2 pairs at 3.24 Å.", "This is the lowest state found from 14 collinear starts. The list's distances and energies, per Ti, are from rougher runs with fewer k-points, on the structure relaxed from parallel spins. With the two compared states relaxed and with the full k-points, this state lies 1.7 meV per Ti below the state that parallel spins led to. Some spins of a parallel start turned over by themselves, so there is no relaxed parallel state to compare with. The list leaves out further states, from +22 up."]}}